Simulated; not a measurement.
{"formula": "TaFeCoSn", "space_group": "F-43m", "property": "Bader charges", "method": {"name": "r²SCAN, with Bader's analysis of the density", "program": "our DFT code", "known_error": "In our tests on over 100 crystals, our DFT code's and VASP's mean charges of an element differed by 0.01 e in the median, and by about 0.3 e at most, in perchlorates, where our DFT code's match a calculation with all the electrons."}, "notes": ["A Bader charge is not an oxidation state: in a salt it's usually smaller, and in an alloy it also counts how the atoms share the space.", "Our own script averages the atoms' charges, and gives any maximum of the density on a bond between two like atoms of a non-metal or metalloid to those atoms.", "Electrons between the atoms, as in an electride, count as an atom's unless the density has a maximum there.", "The values leave out spin–orbit coupling.", "The remaining notes are on the crystal's structure and ground state.", "r²SCAN puts the magnetic metals Cr, Fe and Co too low in energy beside many of their compounds, so one that has been made can seem unstable, most of all where that element is among its competing phases. r²SCAN puts grey tin, the reference for Sn, about 0.1 eV per atom too far below white tin, the metal (against the real difference in Mehl et al., arXiv:2010.07168). So a metal's formation energy can be about 0.1 eV too high for each Sn atom, as our fit to measured intermetallics also finds, with a wide scatter. That changes its energy above the hull only where elemental Sn is a competing phase.", "r²SCAN can give a metal moments that are too large, or that the real one lacks, and can choose the wrong order."], "values": {"mean_charges_e": {"Ta": 1.02, "Fe": -0.5, "Co": -0.54, "Sn": 0.02}, "mean_basin_volumes_Å3": {"Ta": 14.3, "Fe": 13.2, "Co": 13.1, "Sn": 16.9}}, "structure": {"cell": {"a": 6.125}, "sites": [["Ta", "4a", 0, 0, 0], ["Fe", "4c", 0.25, 0.25, 0.25], ["Co", "4d", 0.75, 0.75, 0.75], ["Sn", "4b", 0.5, 0.5, 0.5]], "relaxed_in": "r²SCAN", "starting_structure": "a calculated one from the Open Quantum Materials Database"}, "ground_state": {"method": "r²SCAN", "program": "our DFT code", "energy_above_hull_meV_per_atom": 114, "magnetic_order": "ferromagnetic"}, "run_times": {"this_property": ["Our DFT code, r²SCAN single point with Bader charges (4 atoms, 16×16×16 k-mesh, spin-polarised): 1.9 min on 4 vCPUs (Intel Xeon)."]}}